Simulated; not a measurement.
{"formula": "Ca2LaRh9", "space_group": "R-3m", "property": "electric field gradients and quadrupole couplings", "method": {"name": "r²SCAN", "program": "our DFT code", "known_error": "In our tests on 74 crystals, 83 quadrupole couplings of various elements lay typically 10% from the measured ones, and within 25% four times in five, though small ones can be far off."}, "notes": ["The gradients are for atoms at rest. Vzz is the tensor's principal value of largest size. A coupling is the size of eQVzz/h, for the isotope's tabulated quadrupole moment Q (Stone, IAEA, INDC(NDS)-0833, 2021). A site's number counts its element's sites in the structure's order."], "caution": "Some of these results are doubtful; see the notes after them.", "values": {"sites": {"Ca": {"Vzz_1e21_V_per_m2": 0.56, "asymmetry": 0.0, "isotope": "43Ca", "quadrupole_coupling_size_MHz": 0.551, "highest_NQR_line_MHz": 0.118}, "La": {"Vzz_1e21_V_per_m2": 7.52, "asymmetry": 0.0, "Vzz_axis": "along c", "isotope": "139La", "quadrupole_coupling_size_MHz": 37.5, "highest_NQR_line_MHz": 8.03}, "Rh1": {"Vzz_1e21_V_per_m2": -2.02, "asymmetry": 0.0}, "Rh2": {"Vzz_1e21_V_per_m2": -1.17, "asymmetry": 0.0}, "Rh3": {"Vzz_1e21_V_per_m2": 1.27, "asymmetry": 0.37}}}, "structure": {"cell": {"a": 5.28, "c": 26.071}, "sites": [["Ca", "6c", 0, 0, 0.1411], ["La", "3a", 0, 0, 0], ["Rh", "3b", 0, 0, 0.5], ["Rh", "6c", 0, 0, 0.3324], ["Rh", "18h", 0.1654, 0.8346, 0.4153]], "relaxed_in": "r²SCAN", "starting_structure": "a calculated one from the Alexandria database"}, "ground_state": {"method": "r²SCAN", "program": "our DFT code", "energy_above_hull_meV_per_atom": 17, "magnetic_order": "none"}, "repeats": [{"of": "a calculation of field gradients", "report": ["Electric field gradients at La, by VASP in r²SCAN, for the crystal at rest. Vzz is the tensor's principal value of largest size, in 10²¹ V/m², and η its asymmetry. C_Q is the size of eQVzz/h, for ¹³⁹La, which has spin 7/2 and Q = +206 mb. Every atom is held where it was in our DFT code's calculation of the field gradients.", "La: Vzz = +7.01 along c and η = 0, so ¹³⁹La has C_Q = 34.9 MHz and its highest NQR line at 7.49 MHz.", "Vzz at other sites: Ca +0.54, Rh1 −3.70, Rh2 −3.31, Rh3 −1.92.", "In our tests in r²SCAN, gradients of over 10²¹ V/m² differed between the two codes by 2.5% in the median, and by 14% or more at one site in ten.", "The number of sites follows from the structure, which the repeat holds, so it isn't checked."]}], "notes_on_the_results": {"notes": ["At Ca, Rh1, Rh2 and Rh3, a coarser mesh of k-points may change the gradient by up to a quarter, or by 0.04 × 10²¹ V/m² where it is small."]}, "run_times": {"this_property": ["Our DFT code, r²SCAN single point with electric field gradients (12 atoms, 864 k-points): 13 s on 16 vCPUs (AMD EPYC).", "Our DFT code, r²SCAN single point with electric field gradients (12 atoms, 500 k-points): 25 s on 4 vCPUs (AMD EPYC).", "Together these used 5.1 vCPU-minutes."]}}